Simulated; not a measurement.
{"formula": "C4H4ClNOS", "space_group": "P2_1/c", "property": "orbital make-up of the electronic states", "method": {"name": "r²SCAN+rVV10, with Löwdin's projections of the states", "program": "our DFT code", "known_error": "In our tests on 61 crystals, our DFT code and VASP agreed within 0.05 eV on a centre and 1 point on a share nine times in ten, but another choice of orbitals often changes a share by 10 to 60% of itself, and typically moves a centre by 0.1 eV, or by 0.3 for an early metal's d and 0.7 for a metal's p."}, "notes": ["Our DFT code projects the states on free atoms' orbitals, made orthogonal by Löwdin's method, and our own script averages over energy, so counts and shares are approximate.", "A shell's centre is the mean energy of the middle 80% of its filled states, over all its element's atoms, and its marks are the means around their 10% and 90% points. Its count includes its share of the bonds, so a formally empty shell has one too.", "What a shell has below the lowest energy that is counted, as in the 2s bands of N, O and F, is left out, so its count can be short.", "Energies are from the valence-band top, and states are counted down to −12 eV. A shell may have gaps between its marks, so its centre is a mean and needn't be a level. Weight in a distant band can pull a mark far out, and the centre too.", "The shares of the highest filled and the lowest empty state are means over any states that are degenerate with them. Those within 0.3 eV can differ, since a flatter band nearby can outweigh that state.", "The rest of the states lies in shells that aren't named, such as most elements' outer s, or in no orbital, as between the atoms.", "The remaining notes are on the crystal's structure and ground state.", "In a crystal of molecules, the gap in r²SCAN+rVV10 was typically 35 to 45% narrower than by G₀W₀ in our tests."], "structure": {"cell": {"a": 7.984, "b": 13.686, "c": 5.65, "beta": 108.02}, "sites": [["C", "4e", 0.0863, 0.0997, 0.3193], ["C", "4e", 0.0976, 0.5731, 0.2798], ["C", "4e", 0.1915, 0.6034, 0.1314], ["C", "4e", 0.2865, 0.1728, 0.7137], ["H", "4e", 0.1494, 0.5319, 0.4507], ["H", "4e", 0.2992, 0.138, 0.8919], ["H", "4e", 0.3069, 0.2514, 0.7383], ["H", "4e", 0.3827, 0.142, 0.6339], ["O", "4e", 0.2077, 0.0821, 0.2327], ["N", "4e", 0.1134, 0.1517, 0.5394], ["S", "4e", 0.0681, 0.6644, 0.8695], ["Cl", "4e", 0.4111, 0.5899, 0.1767]], "relaxed_in": "r²SCAN+rVV10", "starting_structure": "a measured one from the Crystallography Open Database"}, "values": {"filled_shells": {"C 2p": {"electrons_per_atom": 2.6, "centre_eV": -5.41, "lower_mark_eV": -8.9, "upper_mark_eV": -1.6}, "H 1s": {"electrons_per_atom": 0.6, "centre_eV": -5.58, "lower_mark_eV": -8.6, "upper_mark_eV": -3.3}, "O 2p": {"electrons_per_atom": 4.7, "centre_eV": -3.12, "lower_mark_eV": -6.6, "upper_mark_eV": -0.6}, "N 2p": {"electrons_per_atom": 3.1, "centre_eV": -5.07, "lower_mark_eV": -9.5, "upper_mark_eV": -0.6}, "S 3p": {"electrons_per_atom": 3.6, "centre_eV": -3.86, "lower_mark_eV": -8.4, "upper_mark_eV": -0.2}, "Cl 3p": {"electrons_per_atom": 5.0, "centre_eV": -3.83, "lower_mark_eV": -7.3, "upper_mark_eV": -1.8}}, "shares_within_0.3_eV_of_the_valence_band_top_percent": {"S 3p": 36, "O 2p": 27, "C 2p": 17, "N 2p": 16, "H 1s": 2, "Cl 3p": 1, "the rest": 2}, "shares_within_0.3_eV_of_the_conduction_band_bottom_percent": {"C 2p": 52, "S 3p": 18, "N 2p": 9, "O 2p": 6, "Cl 3p": 4, "H 1s": 2, "the rest": 11}, "shares_of_the_highest_filled_state_percent": {"O 2p": 31, "S 3p": 29, "C 2p": 21, "N 2p": 16, "H 1s": 2, "the rest": 1}, "shares_of_the_lowest_empty_state_percent": {"C 2p": 52, "S 3p": 18, "N 2p": 9, "O 2p": 6, "Cl 3p": 3, "H 1s": 2, "the rest": 10}}, "ground_state": {"method": "r²SCAN+rVV10", "program": "our DFT code", "energy_above_hull_meV_per_atom": 354, "magnetic_order": "none"}, "run_times": {"this_property": ["Our DFT code, r²SCAN+rVV10 single point with density of states (48 atoms, 60 k-points, 352-point k-mesh for the density of states): 1.8 min on 16 vCPUs (AMD EPYC)."]}}